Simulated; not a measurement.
{"formula": "Y2CrGaC", "space_group": "P4/mmm", "property": "altermagnetism and spin splitting", "method": {"name": "r²SCAN", "program": "dft", "known_error": "Its classing of a given order agreed with a second analysis for all 137 antiferromagnets in our tests, so it is as sure as the calculated order and structure."}, "notes": ["The remaining notes are on the crystal's structure and ground state.", "r²SCAN puts the magnetic metals Cr, Fe and Co too low in energy beside many of their compounds, so one that has been made can seem unstable, most of all where that element is among its competing phases.", "r²SCAN can give a metal moments that are too large, or that the real one lacks, and can choose the wrong order."], "structure": {"cell": {"a": 4.958, "c": 3.918}, "sites": [["Y", "2e", 0, 0.5, 0.5], ["Cr", "1a", 0, 0, 0], ["Ga", "1c", 0.5, 0.5, 0], ["C", "1b", 0, 0, 0.5]], "relaxed_in": "r²SCAN", "starting_structure": "a calculated one from the Alexandria database"}, "values": {"is_altermagnet": false, "largest_spin_moment_within_a_sphere_μB": 2.34}, "ground_state": {"method": "r²SCAN", "program": "dft", "energy_above_hull_meV_per_atom": 52, "magnetic_order": "antiferromagnetic"}, "notes_on_the_results": {"notes": ["In the calculated order, spins are parallel out to 3.92 Å, and opposed in all of the Cr–Cr pairs at 4.96 Å and in all at 6.32 Å. The real crystal's pattern can be another.", "It isn't an altermagnet, since a translation takes one spin's atoms to the other's, which makes the two spins' bands the same at every k-point. None of the orders that were searched is one."]}}